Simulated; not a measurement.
{"formula": "Ag4Au2In3", "space_group": "P-1", "property": "relaxed structure and formation energy", "method": {"name": "r²SCAN", "program": "dft", "known_error": "On alloys and other crystals with few anions or none in our tests, it missed measured formation enthalpies by 0.05 eV per atom and volumes by 1.5% on average. Its competing phases and elements may have used any of our builds. Put on one zero, their energies agreed within 0.13 meV per atom in nine of ten, but about one magnetic run in fifty ended in another state."}, "notes": ["A learned potential took the relaxation's first steps, and DFT finished it. No distortion of lower symmetry was looked for, except any that an order of spins or orbitals brings, so the crystal may be unstable against one.", "The values with spin–orbit coupling rest on a further run, with no atom moved. All the others leave it out.", "The hull is built from a list of measured and predicted phases of these elements, in the same method. Most of those were relaxed by a learned potential and then loosely by DFT, which in a few left the potential's cell as it was.", "In our tests the cohesive energies of 22 transition metals missed by 0.4 eV per atom on average, and a compound carries its elements' errors in proportion.", "The states at the Fermi level are averaged over about 0.1 eV.", "A label such as Ag1 counts that element's sites, in the structure's order.", "The formation energy is relative to fcc Ag, fcc Au and tetragonal In.", "Our list of phases has no other structure of this formula, so none was compared."], "values": {"formation_energy_eV_per_atom": -0.097, "energy_above_hull_meV_per_atom": 74, "cohesive_energy_eV_per_atom": 2.93, "band_gap_eV": 0.0, "states_at_fermi_level_per_eV_per_atom": 0.26, "unenhanced_sommerfeld_coefficient_mJ_per_K2_per_mol_of_atoms": 0.62, "density_g_per_cm3": 11.42, "volume_Å3_per_atom": 18.9, "magnetic_order": "none", "formation_energy_with_spin_orbit_eV_per_atom": -0.097, "band_gap_with_spin_orbit_eV": 0.0, "states_at_fermi_level_with_spin_orbit_per_eV_per_atom": 0.27, "dimensions_of_bonding": 3, "is_polar": false, "nearest_neighbours_Å": {"Au–In": 2.9, "Ag–Ag": 2.91, "Ag–Au": 2.92}, "neighbours": {"Ag1": "3 Ag (1 at 2.91, 1 at 2.96 and 1 at 3.06 Å), 5 In at 2.93 to 3.04 Å and 4 Au at 2.97 to 3.08 Å [anticuboctahedron]", "Ag2": "2 Au at 2.92 and 3.10 Å, 5 In at 2.95 to 3.02 Å and 5 Ag at 2.96 to 3.06 Å [cuboctahedron]", "Au": "5 In at 2.90 to 3.01 Å, 6 Ag at 2.92 to 3.10 Å and 1 Au at 3.05 Å [anticuboctahedron]", "In1": "2 Au at 2.93 Å, 8 Ag at 2.96 to 3.02 Å and 2 In at 3.10 Å [cuboctahedron]", "In2": "4 Au at 2.90 to 3.01 Å, 6 Ag at 2.93 to 3.04 Å and 2 In at 3.10 Å [anticuboctahedron]"}, "lowest_mixture_of_other_formulas": [{"formula": "Ag8Au", "space_group": "I4/mmm", "share_of_atoms": 0.5, "formation_energy_eV_per_atom": -0.03, "structure_is_from": "Alexandria"}, {"formula": "AuIn2", "space_group": "Fm-3m", "share_of_atoms": 0.5, "formation_energy_eV_per_atom": -0.312, "structure_is_from": "the Materials Project"}], "energy_above_that_mixture_meV_per_atom": 74}, "structure": {"cell": {"a": 5.183, "b": 5.138, "c": 7.586, "alpha": 76.43, "beta": 81.14, "gamma": 60.1}, "sites": [["Ag", "2i", 0.0109, 0.2052, 0.334], ["Ag", "2i", 0.3293, 0.3344, 0.9957], ["Au", "2i", 0.3272, 0.1256, 0.6694], ["In", "1a", 0, 0, 0], ["In", "2i", 0.3406, 0.5306, 0.3338]], "relaxed_in": "r²SCAN", "before_relaxation": {"source": "a calculated one from the Alexandria database", "space_group": "P-1", "cell": {"a": 5.21, "b": 5.23, "c": 7.632, "alpha": 77.14, "beta": 81.73, "gamma": 60.2}, "sites": [["Ag", "2i", 0.0096, 0.2073, 0.3354], ["Ag", "2i", 0.3286, 0.3336, 0.995], ["Au", "2i", 0.3292, 0.1223, 0.6686], ["In", "1a", 0, 0, 0], ["In", "2i", 0.3395, 0.5314, 0.3329]]}}, "notes_on_the_results": {"notes": ["No lower state came from starting with parallel spins."]}, "run_times": {"relaxation_and_ground_state": ["The learned potential PET-MAD, first guess at the structure, which DFT may not use (9 atoms): 11 s on 4 vCPUs (Intel Xeon).", "r²SCAN single point, 2 runs (9 atoms): 20 s (75 k-points, spin-polarised) and 20 s (196 k-points, light settings) on 4 vCPUs (AMD EPYC).", "r²SCAN single point, 3 runs (9 atoms): from 11 s (196 k-points, spin-polarised, light settings) to 18 s (600 k-points) on 16 vCPUs (AMD EPYC), summing to 40 s.", "r²SCAN relaxation, 2 runs (9 atoms): 30 s (256 k-points, 9 steps) and 50 s (600 k-points, 5 steps) on 16 vCPUs (AMD EPYC).", "r²SCAN single point with band energies (9 atoms, 288 k-points, bands at 725 k-points): 21 s on 16 vCPUs (AMD EPYC).", "r²SCAN single point with density of states (9 atoms, 120 k-points, 960-point k-mesh for the density of states): 15 s on 16 vCPUs (AMD EPYC).", "r²SCAN+SOC single point with density of states (9 atoms, 120 k-points, 960-point k-mesh for the density of states): 67 s on 16 vCPUs (AMD EPYC).", "Together these used 63 vCPU-minutes."]}}